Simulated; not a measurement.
{"material": "amorphous Si₄₄N₃₂C₂₄ at 2.489 g/cm³", "nominal_atomic_percent": {"C": 24.0, "N": 32.0, "Si": 44.0}, "how_its_cells_were_made": "Learned potentials (NEPs) cooled 6 melts of about 100 atoms (starting temperature 3600 to 4300 K) at 8 to 9.4 K/ps, at the stated density. Of several coolings of each, the amorphous one of lowest energy was annealed by the learned potential PET-MAD. The amorphous ones were 3 from NEP89 and 3 from the NEP fitted to PBEsol. VASP, in r²SCAN+rVV10 without spin, then relaxed each glass's atoms at 0 K. Springs hindered gas molecules from forming while it was hot. The density is an input. So fast a quench leaves far more dangling bonds than a real film has, and the composition may really crystallise or unmix.", "cell": "Number 1 of 6. One cell's values scatter about the glass's.", "atoms_in_the_cell": {"C": 24, "N": 32, "Si": 44}, "structure": {"method": "A learned potential's quench, last relaxed in r²SCAN+rVV10 by our DFT code.", "cubic_cell_side_angstrom": 10.958, "positions_angstrom": {"C": [[8.02, 4.97, 2.0], [5.67, 7.15, 2.94], [0.39, 0.46, 10.68], [9.64, 2.33, 1.37], [3.02, 1.09, 5.36], [10.81, 5.09, 2.03], [3.18, 2.42, 5.41], [3.54, 9.36, 2.17], [2.58, 9.56, 7.29], [1.62, 5.95, 10.12], [3.39, 4.31, 7.15], [10.24, 10.21, 4.67], [9.58, 7.05, 0.25], [10.7, 0.06, 7.6], [8.13, 9.35, 6.62], [5.32, 6.3, 1.64], [0.52, 8.57, 9.4], [8.67, 9.84, 9.69], [2.52, 4.28, 1.46], [4.93, 9.26, 5.05], [1.26, 5.87, 8.61], [3.54, 7.07, 9.21], [2.87, 6.48, 10.42], [10.85, 3.4, 7.01]], "N": [[3.11, 7.22, 6.42], [0.1, 8.05, 6.63], [0.07, 3.7, 10.11], [2.9, 9.97, 10.2], [7.55, 0.47, 0.5], [9.44, 10.35, 1.89], [1.72, 0.6, 5.59], [9.03, 7.6, 3.13], [1.1, 4.47, 4.68], [6.86, 6.88, 9.86], [4.07, 3.31, 10.07], [6.83, 0.37, 8.49], [7.45, 1.67, 3.24], [8.16, 2.01, 6.49], [3.19, 1.27, 0.77], [5.19, 8.56, 10.72], [2.53, 1.38, 8.6], [6.1, 0.39, 5.77], [1.78, 8.9, 4.37], [5.32, 3.24, 1.83], [7.36, 8.5, 1.25], [6.04, 3.08, 4.75], [4.57, 0.87, 3.25], [7.51, 9.5, 3.79], [9.12, 1.88, 9.27], [0.76, 8.8, 1.47], [5.28, 2.47, 7.45], [2.35, 6.65, 2.61], [9.26, 3.48, 4.23], [1.41, 0.21, 2.74], [9.61, 6.06, 8.52], [5.59, 8.68, 7.87]], "Si": [[3.83, 2.79, 8.52], [6.57, 1.36, 7.12], [2.28, 0.69, 10.25], [0.89, 4.68, 0.41], [2.93, 6.03, 7.71], [0.28, 10.57, 1.46], [9.33, 6.34, 1.94], [6.31, 4.71, 1.81], [0.01, 7.24, 8.16], [8.44, 1.14, 1.86], [1.67, 0.27, 7.34], [1.97, 3.66, 6.07], [4.22, 8.71, 6.7], [1.75, 8.32, 6.06], [7.96, 0.65, 9.76], [4.66, 8.49, 3.44], [3.16, 0.35, 2.27], [1.47, 5.07, 2.94], [4.74, 3.27, 6.01], [7.81, 2.54, 4.78], [6.28, 7.46, 0.49], [0.18, 7.86, 0.1], [3.91, 9.34, 0.42], [9.93, 9.62, 6.35], [5.31, 7.7, 9.21], [8.25, 9.79, 0.56], [8.59, 6.64, 9.78], [0.98, 10.54, 4.35], [7.33, 9.65, 8.15], [3.8, 3.0, 0.72], [7.31, 8.01, 2.94], [10.85, 4.6, 8.56], [10.52, 3.9, 5.26], [9.25, 9.38, 3.48], [2.38, 8.8, 8.98], [1.97, 8.35, 2.71], [10.51, 10.23, 9.32], [3.4, 5.99, 1.29], [9.42, 3.81, 2.35], [9.67, 1.78, 7.52], [5.75, 2.19, 3.17], [4.62, 0.15, 4.9], [6.87, 9.78, 5.36], [10.28, 2.17, 10.63]]}}, "density": {"method": "It's an input.", "g_per_cm3": 2.49}, "pressure": {"method": "The static pressure at that density, in r²SCAN+rVV10 by our DFT code.", "known_error": "It was within 1.5 GPa of VASP's in 19 films. It depends on the quench, and isn't a prediction of a deposited film's stress.", "caution": "Some of these results are doubtful; see the notes after them.", "gpa": -10.6, "notes_on_the_results": {"caution": ["At this density the quenched network is strongly stretched, so the values below aren't those of a film that is free of stress."]}}, "thermal_conductivity": {"method": "Calculated by the harmonic theory of Allen and Feldman, in r²SCAN+rVV10 without spin, by our plane-wave PAW DFT code. That relaxed the cell's atoms again at its volume, to 0.003 eV/Å, and found its force constants by perturbation theory, at 500 eV and the k-point (¼, ¼, ¼). They were interpolated to 4×4×4 wavevectors, with the long-ranged forces of the Born charges. A mode's diffusivity sums its couplings to the others by the heat flux, and we gave that sum's delta function a Gaussian's standard deviation of 1.7 meV, which is four spacings of the lower half of the modes. The modes have Bose–Einstein statistics, and the structure is frozen at every temperature. Anharmonicity, the long free paths of sound waves, any electrons' heat and a film's interfaces are left out.", "known_error": "It failed its check, and can read far too low. For 17 films of silicon nitride, silicon and carbon at room temperature, it gave a median 0.7 of the measured value, and 0.4 to 1.0 for eight in ten. It told them apart no better than one constant does. Hydrogenated silicon came out at a third of the measured value, and a bulk diamond-like carbon at under a tenth. Three carbon films read 0.8 to 1.5 at room temperature, and 0.4 to 0.9 at 100 K.", "cautions": ["Some of these results are doubtful; see the notes after them."], "at_300_k_w_per_m_k": 1.21, "along_x_y_and_z_at_300_k_w_per_m_k": [1.29, 0.899, 1.44], "by_temperature_w_per_m_k": {"100 K": 0.473, "150 K": 0.751, "200 K": 0.956, "250 K": 1.1, "300 K": 1.21, "400 K": 1.35, "500 K": 1.42, "600 K": 1.47}, "notes_on_the_results": {"cautions": ["In this cell, halving or doubling the Gaussian changes the value at 100 K by 21%."]}}, "dielectric_response": {"method": "Perturbation theory in r²SCAN+rVV10 by our DFT code, on a shifted 2×2×2 mesh, with the ions' part from the harmonic modes at Γ. One soft mode can dominate that part in a cell.", "known_error": "These weren't checked against measurements, and defect levels in a quenched cell's gap can inflate them. In 16 cells the electronic constant was a median 7% above that of a method in VASP, and the static one 11%.", "electronic_dielectric_constant": 5.2, "static_dielectric_constant": 9.12, "mean_born_charges_e": {"C": -2.0, "N": -2.6, "Si": 2.98}}, "run_times": ["r²SCAN+rVV10 relaxation, perturbation theory with a field and Allen–Feldman sums in our DFT code (100 atoms): 554 s on 16 vCPUs (AMD EPYC)."]}